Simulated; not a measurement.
{"formula": "HoCu4Al8", "space_group": "I4/mmm", "property": "relaxed structure and formation energy", "method": {"name": "r²SCAN", "program": "our DFT code", "known_error": "On compounds of trivalent lanthanides with 4f in the core in our tests, it missed measured volumes by 1.5% and five formation enthalpies by 0.1 eV per atom on average. Its competing phases and elements may have used one too. Put on one zero, their energies agreed within 0.13 meV per atom in nine of ten, but about one magnetic run in fifty ended in another state."}, "notes": ["A learned potential took the relaxation's first steps, and DFT finished it. No distortion of lower symmetry was looked for, except any that an order of spins or orbitals brings, so the crystal may be unstable against one.", "The hull is built from a list of measured and predicted phases of these elements, in the same method. Most of those were relaxed by a learned potential and then loosely by DFT, which in a few left the potential's cell as it was.", "The states at the Fermi level are averaged over about 0.1 eV.", "A label such as Al1 counts that element's sites, in the structure's order.", "The formation energy is relative to hcp Ho (taken without spin, though weak 5d moments would lower it by about 20 meV per atom), fcc Cu and fcc Al.", "Our list of phases has no other structure of this formula, so none was compared.", "Ho is calculated as trivalent, with its 4f electrons held in the core, so their moment and levels are left out. Its PAW file is pslibrary's, regenerated with an added f projector that was set by agreement with VASP.", "Holding 4f in the core leaves false steps in formation energy from one lanthanide to the next. The energy above the hull mostly cancels these steps. A frozen 4f shell overstates the lanthanides' contraction. In our r²SCAN tests against measured cells, insulators' volumes were typically 2% too large with Pr or Nd and 1 to 2% too small with Dy to Tm, against 0.5% too large with Y, La or Lu."], "structure": {"cell": {"a": 8.729, "c": 5.083}, "sites": [["Ho", "2a", 0, 0, 0], ["Cu", "8f", 0.25, 0.25, 0.25], ["Al", "8i", 0.3481, 0, 0], ["Al", "8j", 0.2812, 0.5, 0]], "relaxed_in": "r²SCAN", "before_relaxation": {"source": "a calculated one from the Materials Project", "space_group": "I4/mmm", "cell": {"a": 8.725, "c": 5.076}, "sites": [["Ho", "2a", 0, 0, 0], ["Cu", "8f", 0.25, 0.25, 0.25], ["Al", "8i", 0.3483, 0, 0], ["Al", "8j", 0.2813, 0.5, 0]]}}, "values": {"formation_energy_eV_per_atom": -0.341, "energy_above_hull_meV_per_atom": 0, "band_gap_eV": 0.0, "states_at_fermi_level_per_eV_per_atom": 0.25, "unenhanced_sommerfeld_coefficient_mJ_per_K2_per_mol_of_atoms": 0.59, "density_g_per_cm3": 5.44, "volume_Å3_per_atom": 14.9, "magnetic_order_without_4f_moments": "none", "dimensions_of_bonding": 3, "is_polar": false, "nearest_neighbours_Å": {"Cu–Al": 2.54, "Al–Al": 2.65, "Ho–Al": 3.04}, "neighbours": {"Ho": "12 Al (4 at 3.04 and 8 at 3.18 Å) and 8 Cu at 3.34 Å", "Cu": "8 Al (4 at 2.54 and 4 at 2.67 Å), 2 Cu at 2.54 Å and 2 Ho at 3.34 Å [icosahedron]", "Al1": "9 Al (5 at 2.65 to 2.79 and 4 at 3.16 Å), 4 Cu at 2.67 Å and 1 Ho at 3.04 Å", "Al2": "4 Cu at 2.54 Å, 6 Al (2 at 2.70, 2 at 2.78 and 2 at 2.79 Å) and 2 Ho at 3.18 Å [distorted icosahedron]"}, "lowest_mixture_of_other_formulas": [{"formula": "HoCu5Al7", "space_group": "Imm2", "share_of_atoms": 0.5, "formation_energy_eV_per_atom": -0.379, "structure_is_by_analogy": true}, {"formula": "CuAl2", "space_group": "Fm-3m", "share_of_atoms": 0.346, "formation_energy_eV_per_atom": -0.211, "structure_is_from": "the Materials Project"}, {"formula": "HoAl3", "space_group": "R-3m", "share_of_atoms": 0.154, "formation_energy_eV_per_atom": -0.468, "structure_is_from": "the Materials Project"}], "energy_above_that_mixture_meV_per_atom": -7}, "notes_on_the_results": {"notes": ["The relaxed crystal is itself among the listed phases, one from the Materials Project, and the Materials Project or the COD lists a sample in its space group.", "No lower state came from starting with parallel spins."]}, "run_times": {"relaxation_and_ground_state": ["The learned potential PET-OMat, first guess at the structure, which DFT may not use (13 atoms): 11 s on 4 vCPUs (AMD EPYC).", "Our DFT code, r²SCAN single point, 5 runs (13 atoms): from 7 s (45 k-points, spin-polarised) to 16 s (500 k-points) on 4 vCPUs (AMD EPYC), summing to 53 s.", "Our DFT code, r²SCAN relaxation, 2 runs (13 atoms): 8 s (180 k-points, 5 steps) and 11 s (500 k-points, 4 steps) on 16 vCPUs (AMD EPYC).", "Our DFT code, r²SCAN single point with band energies (13 atoms, 256 k-points, bands at 140 k-points): 11 s on 16 vCPUs (AMD EPYC).", "Together these used 12 vCPU-minutes."]}}